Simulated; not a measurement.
{"formula": "ScO", "space_group": "P6_3/mmc", "property": "plasma frequency and Fermi velocity", "method": {"name": "r²SCAN", "program": "The DFT code and BoltzTraP2 26.3.1", "known_error": "In our tests on 28 metals, its plasma frequencies missed the measured ones by 13% in the median and were mostly too high, most of all in the magnets Fe and FeSn, at 1.7 and 2.6 times the measured."}, "notes": ["BoltzTraP2 interpolated the bands from 2197 irreducible k-points. The sums over the Fermi surface are at 300 K, without spin–orbit coupling. The plasma frequency is Drude's, unscreened. All electrons are taken to have one mean free path λ, which isn't calculated. Correlations that make electrons heavier are left out."], "values": {"plasma_frequency_eV": 4.36, "rms_fermi_velocity_1e5_m_per_s": 5.32, "resistivity_times_mean_free_path_1e-16_ohm_m2": 14.1, "lowest_plasma_frequency_eV": 2.99, "highest_plasma_frequency_eV": 6.25, "resistivity_times_mean_free_path_along_best_axis_1e-16_ohm_m2": 6.89, "resistivity_times_mean_free_path_along_worst_axis_1e-16_ohm_m2": 29.3}, "structure": {"cell": {"a": 3.097, "c": 5.323}, "sites": [["Sc", "2c", "1/3", "2/3", 0.25], ["O", "2a", 0, 0, 0]], "relaxed_in": "r²SCAN", "starting_structure": "a calculated one from the Alexandria database"}, "ground_state": {"method": "r²SCAN", "program": "dft", "energy_above_hull_meV_per_atom": 83, "magnetic_order": "none"}, "notes_on_the_results": {"notes": ["The plasma frequency is 2.99 eV in the ab plane and 6.25 along c, with a root mean square of 4.36. On their own k-mesh, these sums have 0.28 states per eV and atom at the Fermi level.", "The resistivity times λ is 29.3 × 10⁻¹⁶ Ω m² in the ab plane and 6.89 along c, with a harmonic mean of 14.1."]}, "run_times": {"this_property": ["r²SCAN single point with band energies, 6 runs (4 atoms, 1,352 k-points): from 7 s (bands at 135 k-points) to 10 s (bands at 819 k-points) on 4 vCPUs (AMD EPYC), summing to 49 s.", "r²SCAN single point with band energies (4 atoms, 1,352 k-points, bands at 2,197 k-points): 9 s on 16 vCPUs (AMD EPYC).", "BoltzTraP2, band interpolation and Boltzmann transport, 4 runs (4 atoms, 2 bands): from 6 s (135 irreducible k-points) to 44 s (2,197 irreducible k-points) on 4 vCPUs (AMD EPYC), summing to 64 s.", "Together these used 9.9 vCPU-minutes."]}}